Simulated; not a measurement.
{"formula": "CsAcF4", "space_group": "P4/mmm", "property": "elastic stiffness", "method": {"name": "r²SCAN, from the stresses under strains of about 1% with the atoms relaxed, at 0 K", "program": "dft", "known_error": "In our tests of r²SCAN on semiconductors and insulators without moments, the bulk modulus was typically 6% from the measured one (167 crystals), and the shear modulus 4%, mostly too high (57)."}, "notes": ["The constants are the independent ones, in Voigt's notation, with x along a and y in the plane of a and b.", "The first three moduli are a polycrystal's, as Hill's means of Reuss's and Voigt's bounds, and they give the sound speeds and the Debye temperature. The hydrostatic bulk modulus is a single crystal's, in the limit of zero pressure. The minimum conductivity is Cahill's estimate of what vibrations alone would carry in the same solid fully disordered, at high temperature, and isn't the crystal's.", "An elastically stable crystal can still have unstable vibrations.", "The values leave out spin–orbit coupling.", "The remaining notes are on the crystal's structure and ground state.", "The gap of a halide in r²SCAN is typically 25 to 35% too narrow, by our tests."], "caution": "The crystal's structure or ground state is in some doubt; see the notes after the results.", "values": {"bulk_modulus_GPa": 50.8, "shear_modulus_GPa": 23.4, "young_modulus_GPa": 60.9, "poisson_ratio": 0.3, "elastically_stable": true, "elastic_constants_GPa": {"C11": 102, "C12": 31.0, "C13": 29.1, "C33": 79.0, "C44": 18.5, "C66": 20.0}, "density_g_per_cm3": 5.71, "hydrostatic_bulk_modulus_GPa": 50.4, "bulk_modulus_bounds_GPa": [50.4, 51.2], "shear_modulus_bounds_GPa": [22.6, 24.3], "universal_anisotropy_index": 0.39, "bulk_over_shear_modulus": 2.17, "young_moduli_along_x_y_z_GPa": [86.4, 86.4, 66.2], "linear_compressibilities_along_x_y_z_per_TPa": [5.68, 5.68, 8.47], "longitudinal_sound_speed_km_per_s": 3.79, "transverse_sound_speed_km_per_s": 2.02, "mean_sound_speed_km_per_s": 2.26, "debye_temperature_K": 244, "minimum_lattice_thermal_conductivity_W_per_m_K": 0.57}, "structure": {"cell": {"a": 4.254, "c": 6.999}, "sites": [["Cs", "1a", 0, 0, 0], ["Ac", "1d", 0.5, 0.5, 0.5], ["F", "4i", 0, 0.5, 0.3042]], "relaxed_in": "r²SCAN", "starting_structure": "a calculated one from the Open Quantum Materials Database"}, "ground_state": {"method": "r²SCAN", "program": "dft", "energy_above_hull_meV_per_atom": 25, "magnetic_order": "none"}, "notes_on_the_results": {"notes": ["The remaining notes are on the crystal's structure and ground state.", "The crystal lies 25 meV per atom above another structure of this formula, one built by analogy with a form of KLaF₄, in space group Pnma."]}, "run_times": {"this_property": ["r²SCAN relaxation in a fixed cell for the elastic constants, 4 runs (6 atoms, 150 k-points): from 22 s to 47 s (both of those: 4 steps) on 4 vCPUs (Intel Xeon), summing to 2.2 min."]}}